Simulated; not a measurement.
{"material": "amorphous Hf₅₇Si₃₅Mg₈ oxide", "nominal_atomic_percent": {"Hf": 19.52, "Mg": 2.74, "O": 65.75, "Si": 11.99}, "how_its_cells_were_made": "The learned potential PET-MAD-S 1.6 cooled 6 melts of about 100 atoms (starting temperature 4200 to 4500 K) at 93 to 99 K/ps, with its pressure corrected to DFT's, to 45% of their starting temperature, and then to 300 K in a few ps. VASP, in r²SCAN+rVV10 without spin, then relaxed each glass's atoms and volume at 0 K. Springs kept the hot anions from pairing. So fast a quench leaves more disorder than a real glass has, and the composition may really crystallise or unmix.", "cell": "Number 2 of 6. One cell's values scatter about the glass's.", "atoms_in_the_cell": {"Hf": 19, "Mg": 3, "O": 65, "Si": 12}, "structure": {"method": "A learned potential's quench, last relaxed in r²SCAN+rVV10 by our DFT code.", "cubic_cell_side_angstrom": 10.744, "positions_angstrom": {"Hf": [[4.08, 2.45, 1.04], [6.09, 8.64, 7.94], [0.03, 8.17, 2.23], [5.3, 1.27, 6.94], [5.19, 3.07, 4.05], [8.3, 6.53, 7.04], [3.25, 4.4, 6.09], [8.49, 2.73, 7.82], [1.47, 3.74, 3.37], [5.24, 5.52, 1.13], [7.94, 1.37, 4.3], [8.69, 10.32, 6.94], [4.93, 9.82, 0.68], [10.06, 0.21, 10.13], [2.79, 4.59, 9.45], [6.05, 4.86, 8.27], [0.73, 6.81, 7.51], [6.0, 9.79, 4.17], [8.83, 7.67, 10.08]], "Mg": [[8.16, 4.24, 2.7], [1.99, 10.2, 0.4], [6.03, 6.44, 4.86]], "O": [[9.98, 4.5, 3.8], [3.43, 0.53, 0.97], [0.2, 9.72, 0.94], [1.18, 4.83, 1.78], [7.87, 8.46, 6.91], [7.9, 10.16, 4.98], [4.06, 2.59, 5.82], [1.53, 3.42, 5.43], [8.28, 0.27, 0.32], [4.11, 6.29, 2.61], [7.96, 4.7, 7.69], [5.78, 1.1, 4.85], [2.0, 5.35, 7.49], [9.6, 0.95, 3.38], [1.2, 1.77, 3.17], [6.31, 2.79, 7.7], [3.68, 6.45, 9.7], [5.82, 9.35, 9.71], [4.91, 4.82, 4.96], [1.54, 7.93, 8.93], [3.61, 4.39, 0.53], [2.59, 10.04, 5.9], [9.22, 9.3, 9.21], [0.87, 4.92, 9.9], [8.26, 3.0, 9.76], [3.32, 8.9, 10.53], [5.05, 9.34, 5.99], [1.75, 7.9, 6.02], [3.85, 8.26, 7.78], [8.1, 2.54, 1.54], [4.15, 4.29, 7.92], [7.19, 3.22, 4.08], [7.99, 5.89, 5.03], [3.83, 0.73, 8.18], [2.98, 2.51, 9.89], [6.07, 6.53, 6.93], [9.84, 7.16, 3.61], [7.03, 0.4, 2.68], [8.47, 8.09, 1.42], [5.88, 7.69, 1.07], [10.43, 2.05, 0.22], [5.8, 1.2, 0.6], [6.69, 10.63, 7.57], [0.65, 9.87, 4.11], [7.13, 5.82, 2.18], [2.33, 5.45, 4.35], [1.42, 0.33, 9.49], [10.21, 3.36, 7.01], [10.19, 6.23, 6.02], [0.34, 1.15, 5.63], [10.54, 9.38, 6.61], [9.77, 6.69, 8.55], [7.27, 7.12, 9.03], [1.73, 2.26, 7.69], [9.48, 0.95, 8.34], [9.5, 4.52, 0.82], [10.59, 6.87, 0.63], [3.85, 7.55, 4.85], [6.75, 7.95, 3.63], [1.84, 7.67, 2.87], [5.57, 3.61, 2.01], [6.05, 4.89, 10.17], [4.81, 9.65, 2.67], [3.37, 2.97, 2.94], [8.3, 1.53, 6.22]], "Si": [[1.08, 9.4, 5.67], [2.48, 1.35, 8.82], [3.1, 7.89, 9.27], [7.3, 1.1, 1.24], [0.3, 0.77, 4.01], [0.69, 2.51, 6.49], [2.99, 6.78, 3.62], [0.22, 5.28, 0.58], [9.15, 2.99, 0.32], [9.56, 5.88, 4.55], [7.12, 7.47, 2.11], [3.5, 8.64, 6.11]]}}, "density": {"method": "The volume that VASP's r²SCAN+rVV10 gave after the learned potential's quench.", "known_error": "It was 4% from the measured density (root mean square) in 45 oxide glasses and dense films.", "g_per_cm3": 6.48}, "thermal_conductivity": {"method": "Calculated by the harmonic theory of Allen and Feldman, in r²SCAN+rVV10 without spin, by our plane-wave PAW DFT code. That relaxed the cell's atoms again at its volume, to 0.003 eV/Å, and found its force constants by perturbation theory, at 500 eV and Γ. They were interpolated to 4×4×4 wavevectors, with the long-ranged forces of the Born charges. A mode's diffusivity sums its couplings to the others by the heat flux, and we gave that sum's delta function a Gaussian's standard deviation of 1.3 meV, which is four spacings of the lower half of the modes. The modes have Bose–Einstein statistics, and the structure is frozen at every temperature. Anharmonicity, the long free paths of sound waves, any electrons' heat and a film's interfaces are left out.", "known_error": "It usually reads low, and it failed its check on films. For about 55 bulk oxide glasses at room temperature, it gave a median 0.8 of the measured value, and 0.65 to 1.1 for eight in ten. About a quarter of those were measured as diffusivities, which we multiplied by our own heat capacities. For 19 oxide and nitride films the median was 0.8 too, but that range was 0.5 to 1.6, and it predicted the changes between one laboratory's films no better than assuming none. In–Zn and In–Ga–Zn oxides read 0.45 to 0.75, and no oxide of Hf or Zr could be checked. Other temperatures are nearly unchecked, and the cold values can be much lower still, as Si₃N₄'s was at 100 K.", "at_300_k_w_per_m_k": 0.685, "along_x_y_and_z_at_300_k_w_per_m_k": [0.675, 0.688, 0.693], "by_temperature_w_per_m_k": {"100 K": 0.344, "150 K": 0.47, "200 K": 0.563, "250 K": 0.633, "300 K": 0.685, "400 K": 0.755, "500 K": 0.797, "600 K": 0.823}}, "dielectric_response": {"method": "Perturbation theory in r²SCAN+rVV10 by our DFT code, on a shifted 2×2×2 mesh, with the ions' part from the harmonic modes at Γ. One soft mode can dominate that part in a cell.", "known_error": "These weren't themselves checked against measurements. In 356 oxide cells both constants were a median 2% above those of a method in VASP, whose static constant erred by about 25% against measured oxides. That one was 1.6 to 1.8 times too high for five of nine films with much La or Zr, and only 0.4 to 0.6 of the four highest measured constants, those of Nb₂O₅, SrTa₂O₆, LaLuO₃ and a bismuth borate.", "electronic_dielectric_constant": 3.47, "static_dielectric_constant": 12.5, "mean_born_charges_e": {"Hf": 4.76, "Mg": 2.22, "O": -2.14, "Si": 3.51}}, "run_times": ["r²SCAN+rVV10 relaxation, perturbation theory with a field and Allen–Feldman sums in our DFT code (99 atoms): 729 s on 16 vCPUs (AMD EPYC)."]}